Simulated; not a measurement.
{"material": "amorphous SiO₂/largely crystalline HfO₂ with an oxide layer of 75% Al and 25% Ti", "family": "dipole layers between amorphous silica and largely crystalline hafnia", "design": {"dopant": "Al", "codopant": "Ti", "share": 25}, "added_cations_1e14_per_cm2": {"Al": 5.44, "Ti": 1.81}, "method": "Learned potentials made this structure. NEP89 quenched the two films, and PET-MAD relaxed them, and then, with every mass set to 25 u, melted the middle of the stack at 5000 K, held it at 3200 K for 4.5 ps, cooled it to 1400 K in 9 ps and then to 100 K, and relaxed it. r²SCAN at 500 eV (PAW, Γ point, dipole correction) then relaxed it for up to 12 steps, towards 0.12 eV/Å. Atoms tagged 0 stayed where the potentials put them, and those tagged 2 moved as one body. The undoped stacks' and crystalline oxides' values were calculated beforehand in the DFT code, with the same PAW files. A threshold shift is the vacuum step of a blank, which is the same stack with a layer of HfO₂, less this stack's.", "check_against_measurements": "This method missed its check: for six elements, differences between mean shifts were 0.32 V off, where 0.25 was allowed and predicting no change gives 0.44. That supports a large change's direction, and not its size. The other quantities are unchecked. Measured with Al alone, in other stacks: +40 mV for each 10¹⁴/cm² (Suarez-Segovia et al., IEEE Electron Device Letters), and +0.12 V for 0.56 nm of its oxide (Zheng et al., IEEE Transactions on Electron Devices, 2022). Measured with Ti alone, in other stacks: about +0.25 V for 1 nm of its oxide (Maeng et al., Applied Physics Letters 96, 082905, 2010).", "limits": "There is no silicon channel, gate metal or fixed charge, and the layer was put at the interface by hand. The potentials have no explicit long-range electrostatics. PET-MAD's energies favour large dipoles more than r²SCAN's do, so it probably exaggerates differences between layers. The slab's free faces can set its gap. The melt's height is fixed by an assumed volume for each oxide, which the added thickness mostly repeats.", "note": "This is one small glass. Its step scatters from glass to glass by 0.6 to 1.2 V, depending on the layer, so only the mean of many is a prediction. A state's shares are as the DFT code divides it among the atoms, and another division would give other shares.", "zero_of_the_shifts": "The blank only adds HfO₂ to HfO₂, which should shift nothing, yet its vacuum step lies 0.26 ± 0.05 V from that of the stack with no layer, for an unknown cause. So the zero of these shifts is unsure by about that much, and those from the blank were mostly more negative than the measured ones.", "threshold_shift_of_all_cells_V": {"mean": 0.167, "standard_error": 0.069, "cells": 128, "mean_from_the_stack_with_no_layer": 0.431}, "r2SCAN": {"vacuum_step_hafnia_less_silica_eV": -1.476, "slab_gap_eV": 3.816, "highest_filled_state_shares": {"O": 0.95, "Si": 0.0, "Hf": 0.05, "Al": 0.0, "Ti": 0.0}, "lowest_empty_state_shares": {"O": 0.22, "Si": 0.0, "Hf": 0.06, "Al": 0.01, "Ti": 0.72}, "threshold_shift_V": -0.168, "largest_force_left_eV_per_angstrom": 0.1, "dopants": {"Al": {"effective_coordination_number": 4.23, "oxygen_bond_angstrom": 1.786, "share_of_its_oxygens_on_Si": 0.17, "share_of_its_oxygens_on_Hf": 0.78}, "Ti": {"effective_coordination_number": 3.76, "oxygen_bond_angstrom": 1.805, "share_of_its_oxygens_on_Si": 0.0, "share_of_its_oxygens_on_Hf": 0.57}}, "Si_O_Si_bridges": 43, "oxygens_on_one_Si": 10, "O_O_bonds": 0}, "structure_from_the_learned_potentials": {"cell_angstrom": [10.5, 10.5, 29.0], "elements": "O O O O O O Si Si Si O O O Si O Si Si Si Si O O O O O Si O O O Si O O Si O O O Si O O O Si O O Si O O O O O Si Si O Si O O O O O Si O O Si O Si O Si Si Si O O Si O O O O Hf Hf O Hf Hf O O Hf O O O Hf O O O O O O O Hf O Hf O O O O O Hf Hf O O O Hf Hf Hf O Hf O Hf O O O Hf O Hf O O O O O Hf O O O O O Hf O O Hf O Hf O O O Hf O O Hf Hf O Al O O O O O O O O O Al O Ti Al Al Al O O Al Ti O", "tags": "110011000000110100011000011101011011011011000001000010111000010101010111122221121222212121222121212221222112111121121212212111122212111111112212111111111111111111111", "positions_angstrom": [[10.205, 2.42, 13.514], [2.865, 4.422, 10.14], [2.245, 6.961, 6.147], [9.739, 0.756, 5.36], [10.267, 10.008, 12.552], [6.485, 10.405, 10.736], [4.377, 3.445, 6.928], [8.325, 4.834, 6.708], [2.793, 5.748, 7.075], [3.972, 4.904, 6.296], [1.731, 2.239, 8.998], [9.006, 8.667, 5.688], [3.431, 0.443, 11.524], [4.832, 6.193, 13.521], [6.05, 4.673, 8.936], [6.217, 0.84, 12.071], [5.438, 9.182, 6.764], [8.047, 7.608, 6.485], [8.058, 1.578, 7.131], [2.877, 1.959, 11.408], [3.398, 6.692, 11.242], [2.16, 9.079, 7.897], [0.265, 2.458, 6.937], [9.608, 6.411, 8.719], [4.755, 3.789, 8.488], [7.102, 4.07, 9.967], [2.538, 4.722, 12.847], [0.83, 9.227, 11.606], [3.973, 8.956, 6.089], [10.222, 5.06, 12.507], [6.451, 1.424, 7.008], [6.843, 4.624, 12.655], [3.339, 6.089, 18.136], [10.213, 9.863, 7.567], [9.932, 6.501, 11.812], [0.664, 3.193, 11.09], [1.187, 9.284, 5.49], [5.304, 5.832, 9.786], [8.685, 7.665, 14.224], [9.506, 5.06, 7.821], [9.44, 6.181, 10.302], [10.083, 3.434, 12.237], [5.422, 9.258, 8.407], [1.712, 4.614, 7.547], [3.032, 2.526, 6.814], [6.487, 8.022, 6.358], [5.645, 2.652, 6.296], [3.671, 5.83, 9.861], [9.346, 2.083, 6.271], [3.34, 6.514, 8.388], [2.411, 8.58, 6.361], [6.914, 4.845, 7.555], [10.096, 7.682, 14.973], [8.411, 7.38, 8.094], [0.552, 9.499, 10.03], [9.982, 10.4, 15.597], [2.101, 2.99, 10.424], [0.404, 7.352, 8.49], [8.251, 6.157, 5.771], [1.647, 2.975, 7.569], [6.047, 0.08, 6.205], [3.378, 6.085, 12.745], [5.942, 1.275, 8.541], [7.143, 3.562, 11.493], [10.173, 9.781, 5.946], [5.487, 10.496, 9.439], [8.738, 3.546, 5.787], [3.994, 0.101, 10.048], [0.667, 8.96, 8.511], [7.426, 0.846, 13.133], [8.654, 3.029, 11.62], [6.047, 2.372, 11.577], [0.79, 3.896, 17.858], [2.044, 4.445, 22.108], [9.041, 4.439, 22.114], [0.292, 0.304, 21.816], [0.298, 7.029, 23.209], [7.244, 8.387, 19.455], [5.067, 1.694, 19.64], [7.295, 5.554, 21.829], [9.152, 0.224, 17.574], [7.295, 0.305, 21.823], [5.547, 5.885, 23.64], [0.277, 3.026, 21.625], [3.794, 1.776, 23.209], [0.645, 6.382, 18.958], [2.042, 0.636, 23.626], [5.386, 3.31, 15.295], [5.541, 3.073, 23.593], [9.227, 4.115, 19.925], [2.052, 8.329, 23.572], [3.811, 8.278, 21.62], [0.289, 1.777, 23.208], [2.236, 4.224, 19.973], [3.802, 7.031, 23.208], [3.858, 10.073, 17.611], [9.048, 8.326, 23.586], [8.888, 7.136, 19.627], [2.048, 5.889, 23.632], [2.036, 3.075, 23.575], [5.548, 9.69, 22.104], [0.201, 8.342, 19.499], [9.044, 0.631, 23.634], [3.797, 0.305, 21.814], [5.552, 8.327, 23.584], [3.747, 10.486, 19.499], [6.927, 2.324, 16.353], [5.547, 4.44, 22.116], [6.172, 0.462, 15.828], [6.646, 9.084, 15.768], [2.483, 1.705, 19.581], [6.788, 2.666, 19.538], [5.539, 0.63, 23.632], [7.475, 1.314, 18.247], [1.998, 9.451, 19.952], [7.292, 1.777, 23.216], [0.016, 9.024, 17.629], [9.043, 9.69, 22.107], [8.918, 1.928, 16.27], [9.05, 5.883, 23.638], [3.802, 3.026, 21.627], [2.076, 9.225, 15.615], [3.799, 5.553, 21.824], [9.299, 0.63, 13.82], [8.938, 5.317, 17.378], [5.56, 9.558, 19.98], [6.584, 3.697, 17.818], [9.035, 3.074, 23.592], [7.29, 3.024, 21.631], [2.046, 9.695, 22.1], [9.049, 9.609, 19.869], [0.294, 5.551, 21.823], [5.16, 5.399, 18.109], [2.598, 6.801, 14.137], [9.717, 3.965, 16.303], [5.338, 4.232, 19.968], [0.203, 4.949, 15.042], [3.171, 1.407, 15.599], [0.672, 2.726, 19.552], [6.206, 6.886, 18.775], [0.292, 8.276, 21.623], [7.3, 7.031, 23.215], [6.458, 5.077, 14.527], [7.301, 8.275, 21.626], [1.904, 5.233, 18.509], [2.754, 4.446, 15.577], [2.311, 9.837, 11.963], [0.668, 7.59, 11.824], [10.3, 1.27, 18.703], [7.868, 3.903, 15.285], [5.199, 5.929, 16.089], [4.701, 0.387, 12.585], [8.041, 9.191, 14.342], [3.877, 3.44, 17.881], [0.397, 8.913, 15.894], [4.722, 8.587, 15.309], [3.706, 3.084, 16.091], [3.774, 3.037, 19.728], [4.161, 6.93, 15.066], [9.457, 5.62, 18.979], [7.621, 9.131, 17.498], [8.758, 7.196, 12.68], [1.732, 5.146, 14.361], [3.546, 10.143, 15.87], [7.428, 6.886, 14.943]]}, "structure_after_r2SCAN": {"cell_angstrom": [10.5, 10.5, 29.0], "elements": "O O O O O O Si Si Si O O O Si O Si Si Si Si O O O O O Si O O O Si O O Si O O O Si O O O Si O O Si O O O O O Si Si O Si O O O O O Si O O Si O Si O Si Si Si O O Si O O O O Hf Hf O Hf Hf O O Hf O O O Hf O O O O O O O Hf O Hf O O O O O Hf Hf O O O Hf Hf Hf O Hf O Hf O O O Hf O Hf O O O O O Hf O O O O O Hf O O Hf O Hf O O O Hf O O Hf Hf O Al O O O O O O O O O Al O Ti Al Al Al O O Al Ti O", "tags": "110011000000110100011000011101011011011011000001000010111000010101010111122221121222212121222121212221222112111121121212212111122212111111112212111111111111111111111", "positions_angstrom": [[10.201, 2.492, 13.527], [2.856, 4.418, 10.123], [2.245, 6.961, 6.147], [9.739, 0.756, 5.36], [10.249, 10.09, 12.528], [6.476, 10.412, 10.726], [4.377, 3.445, 6.928], [8.325, 4.834, 6.708], [2.793, 5.748, 7.075], [3.972, 4.904, 6.296], [1.731, 2.239, 8.998], [9.006, 8.667, 5.688], [3.416, 0.457, 11.514], [4.752, 6.281, 13.439], [6.05, 4.673, 8.936], [6.195, 0.861, 12.042], [5.438, 9.182, 6.764], [8.047, 7.608, 6.485], [8.058, 1.578, 7.131], [2.851, 1.969, 11.411], [3.322, 6.726, 11.187], [2.16, 9.079, 7.897], [0.265, 2.458, 6.937], [9.608, 6.411, 8.719], [4.755, 3.789, 8.488], [7.117, 4.066, 9.942], [2.506, 4.73, 12.786], [0.804, 9.276, 11.599], [3.973, 8.956, 6.089], [10.263, 5.116, 12.499], [6.451, 1.424, 7.008], [6.718, 4.676, 12.593], [3.147, 6.063, 18.019], [10.213, 9.863, 7.567], [9.902, 6.544, 11.802], [0.635, 3.212, 11.072], [1.187, 9.284, 5.49], [5.293, 5.815, 9.804], [8.552, 7.69, 14.148], [9.506, 5.06, 7.821], [9.44, 6.179, 10.296], [10.078, 3.488, 12.235], [5.422, 9.258, 8.407], [1.712, 4.614, 7.547], [3.032, 2.526, 6.814], [6.487, 8.022, 6.358], [5.645, 2.652, 6.296], [3.658, 5.827, 9.849], [9.346, 2.083, 6.271], [3.34, 6.514, 8.388], [2.411, 8.58, 6.361], [6.914, 4.845, 7.555], [9.95, 7.684, 14.91], [8.411, 7.38, 8.094], [0.544, 9.524, 10.019], [9.889, 10.41, 15.553], [2.082, 2.998, 10.421], [0.404, 7.352, 8.49], [8.251, 6.157, 5.771], [1.647, 2.975, 7.569], [6.047, 0.08, 6.205], [3.302, 6.113, 12.685], [5.942, 1.275, 8.541], [7.102, 3.594, 11.479], [10.173, 9.781, 5.946], [5.476, 10.5, 9.433], [8.738, 3.546, 5.787], [3.983, 0.12, 10.039], [0.667, 8.96, 8.511], [7.407, 0.908, 13.096], [8.624, 3.116, 11.672], [6.023, 2.389, 11.54], [0.618, 3.88, 17.769], [1.85, 4.423, 22.015], [8.847, 4.416, 22.021], [0.098, 0.281, 21.723], [0.103, 7.006, 23.116], [7.057, 8.375, 19.36], [4.9, 1.679, 19.563], [7.101, 5.532, 21.736], [9.003, 0.236, 17.505], [7.101, 0.283, 21.73], [5.352, 5.862, 23.547], [0.082, 3.003, 21.532], [3.599, 1.753, 23.116], [0.457, 6.364, 18.883], [1.848, 0.613, 23.533], [5.269, 3.335, 15.218], [5.347, 3.051, 23.5], [9.035, 4.103, 19.828], [1.858, 8.306, 23.479], [3.617, 8.255, 21.528], [0.094, 1.754, 23.115], [2.061, 4.21, 19.874], [3.608, 7.008, 23.116], [3.74, 10.09, 17.52], [8.854, 8.303, 23.493], [8.695, 7.121, 19.548], [1.854, 5.866, 23.539], [1.841, 3.053, 23.482], [5.353, 9.668, 22.012], [0.014, 8.321, 19.423], [8.85, 0.608, 23.541], [3.602, 0.283, 21.721], [5.358, 8.304, 23.491], [3.566, 10.473, 19.416], [6.839, 2.377, 16.264], [5.353, 4.417, 22.024], [6.182, 0.513, 15.726], [6.539, 9.122, 15.67], [2.31, 1.696, 19.499], [6.604, 2.678, 19.447], [5.344, 0.608, 23.539], [7.357, 1.368, 18.167], [1.813, 9.436, 19.858], [7.097, 1.754, 23.123], [-0.175, 9.003, 17.562], [8.849, 9.667, 22.014], [8.831, 1.963, 16.194], [8.856, 5.861, 23.545], [3.607, 3.004, 21.535], [1.927, 9.134, 15.595], [3.605, 5.53, 21.731], [9.262, 0.691, 13.798], [8.776, 5.319, 17.284], [5.37, 9.535, 19.889], [6.412, 3.724, 17.731], [8.84, 3.051, 23.499], [7.095, 3.001, 21.538], [1.851, 9.672, 22.008], [8.863, 9.596, 19.79], [0.099, 5.529, 21.73], [4.972, 5.391, 18.01], [2.5, 6.805, 14.069], [9.606, 4.005, 16.202], [5.133, 4.224, 19.874], [0.124, 5.052, 15.025], [3.046, 1.36, 15.444], [0.499, 2.714, 19.464], [6.022, 6.871, 18.686], [0.097, 8.254, 21.53], [7.105, 7.008, 23.122], [6.318, 5.1, 14.464], [7.107, 8.252, 21.533], [1.714, 5.223, 18.42], [2.609, 4.366, 15.472], [2.298, 9.851, 11.961], [0.614, 7.65, 11.84], [10.189, 1.223, 18.629], [7.759, 3.937, 15.176], [5.038, 5.954, 16.001], [4.689, 0.402, 12.565], [7.948, 9.228, 14.251], [3.73, 3.393, 17.78], [0.235, 8.891, 15.851], [4.605, 8.649, 15.222], [3.582, 3.033, 15.991], [3.601, 3.015, 19.634], [4.059, 6.994, 14.976], [9.267, 5.614, 18.893], [7.455, 9.143, 17.421], [8.668, 7.197, 12.614], [1.631, 5.153, 14.269], [3.365, 10.108, 15.794], [7.28, 6.93, 14.857]]}, "run_times": ["melt and quench of 2 cells with the learned potential PET-MAD, 64 runs (165 atoms): 2,324 to 6,083 s each on 4 vCPUs (AMD EPYC, Intel Xeon).", "r²SCAN relaxation, 128 runs (165 atoms): 109 to 715 s each on 16 vCPUs (AMD EPYC, Intel Xeon).", "HSE06 single point, 4 runs (165 atoms): 461 to 932 s each on 16 vCPUs (AMD EPYC, Intel Xeon)."]}